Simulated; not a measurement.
{"title": "SiCl₃* → SiCl₂* + Cl*, at the two atoms of one dimer (Ge–SiCl₃ and Ge–Cl) on Si(001)-2×1, with its top layer of Ge", "sort": "decomposition of an adsorbed fragment", "process": "epitaxy on Si from the vapour, or its doping, pretreatment or contamination", "equation": "SiCl₃* → SiCl₂* + Cl*", "surface": "Si(001)-2×1, with its top layer of Ge: rows of dimers, eight to a cell. It is clean but for the reacting site. The site is the two atoms of one dimer (Ge and Ge), of which the first bears SiCl₃ and the second Cl. In the equation, * marks a group on the surface.", "series": [{"series": "decomposition of an adsorbed fragment, as the reaction changes (crystal: Si; face: (001)-2×1; cover of the other sites: none; site: the two atoms of one dimer; other atom's group: Cl; top layers: with its top layer of Ge)", "what_changes": "the reaction", "here": "SiCl₃* → SiCl₂* + Cl*, at the two atoms of one dimer (Ge–SiCl₃ and Ge–Cl)"}, {"series": "decomposition of an adsorbed fragment, as the top layers change (reaction: SiCl₃* → SiCl₂* + Cl*; crystal: Si; face: (001)-2×1; cover of the other sites: none; site: the two atoms of one dimer; other atom's group: Cl)", "what_changes": "the top layers", "here": "with its top layer of Ge, at the two atoms of one dimer (Ge–SiCl₃ and Ge–Cl)"}], "method": {"slab": "The slab has 7 atomic layers, and was built at the bulk's r²SCAN+rVV10 lattice constants. Its lowest two layers are held, as is the underside's ending of H. The top's reconstruction and cover were chosen, and weren't tested against others. For this record DFT relaxed all but the 64 held atoms of the slab's 149 (Ge₁₆Si₉₇H₃₂Cl₄), in a periodic cell of 15.37 by 15.37 Å at 90° (2.36 nm²) that is 25 Å high.", "dft": "Plane-wave PAW DFT in our DFT code, with a cutoff of 510 eV (around which the plane waves fade out), the single k-point (0.25, 0.25), Gaussian smearing of 0.02 eV and a dipole correction. Structures were converged on r²SCAN+rVV10's own forces, to 0.03 eV/Å unless a doubt says otherwise, by our optimiser, in which a learned potential only chooses the next point. Each energy is then a single point with a search for lower electronic states, magnetic ones included. The values in HSE06-D3(BJ), rev-vdW-DF2 and RPBE are such single points on r²SCAN+rVV10's structures, and not those methods' own minima or saddles. RPBE has no dispersion term, so can put a state that dispersion binds, as it does a large adsorbed molecule, far too high.", "search": "Paths were searched with the potential PET-MAD (PET-MAD-S 1.6, learned from r²SCAN without spin), with D3(BJ) added. From 16 choices of reacting atoms it relaxed 110 poses with the bonds half made, tried to climb from 18 of them to saddles, and drove the bonds from 10 other starts, and found 6 paths, repeats included. The choices were of these sorts: the group's Cl moves to a surface Ge atom that is two bonds from its site, and its Si atom bonds to a surface Ge atom that is bonded to its site; the group's Cl moves to a surface Ge atom that is two bonds from its site, and its Si atom bonds to a surface Ge atom that is two bonds from its site; the group's Cl moves to a surface Ge atom that is two bonds from its site, and its Si atom bonds to a surface Ge atom that is three or more bonds from its site; the group's Cl moves to a surface Ge atom that is three or more bonds from its site, and its Si atom bonds to a surface Ge atom that is bonded to its site; the group's Cl moves to a surface Ge atom that is three or more bonds from its site, and its Si atom bonds to a surface Ge atom that is two bonds from its site; the group's Cl moves to a surface Ge atom that is three or more bonds from its site, and its Si atom bonds to a surface Ge atom that is three or more bonds from its site. 2 of the lowest paths were then tried in DFT. The record gives one that runs downhill from the gas if there is one, and otherwise the lowest, preferring those without side reactions. Each saddle has a negative curvature in DFT, and was followed down on both sides. A lower path, or another reaction altogether, may exist.", "zero_point_terms": "They are harmonic, from the vibrations of 13 atoms at and around the reacting bonds, with all the others held. Each is for r²SCAN+rVV10's own states, and needn't suit a method whose value is between others.", "warnings": "The optimiser's points go through the program's interface for dynamics, which can warn of a trajectory's energy whenever the search jumps to an unrelated structure. A real change of electronic state at a given structure shows against its single point, and is then listed as a doubt."}, "known_errors": ["This sort of step missed our check against measurements. Against a barrier that we estimated from the measured lifetime of SiH₃ on Si(001) and an assumed prefactor, with zero-point terms added and the lowest of our mechanisms, r²SCAN+rVV10 was 0.34 eV too low (36% of its size). On the same structures the error was 0.34 eV (37%) in HSE06-D3(BJ), 0.53 eV (56%) in rev-vdW-DF2, 0.40 eV (43%) in RPBE.", "In 94 random steps of this kind, a second search with two to four times the tries found a path more than 0.1 eV lower, or one with no barrier, in 6, where barriers averaged 1.0 eV. Six slower ones hadn't ended, and neither search can find a mechanism that wasn't among its routes.", "On our structures, mostly of non-metals, VASP's single points repeated 133 of r²SCAN+rVV10's barriers to 0.008 eV on average (1% of their mean size), and 159 reaction energies to 0.012 eV (1%). A finer k-mesh moved such values by under 0.01 eV on average (under 1%), and by 0.17 eV at most.", "Energies are electronic ones, extrapolated to no smearing, with no zero-point, thermal or entropy terms and no spin–orbit coupling. They hold for this slab and coverage, and the slab's size wasn't varied for this case."], "doubts": ["Some of these results are doubtful; see the notes after them."], "reacting_bonds": {"site_and_mechanism": "the group's Cl moves to a surface Ge atom that is two bonds from its site, and its Si atom bonds to a surface Ge atom that is two bonds from its site", "bonds_to_form": ["Cl148–Ge7", "Si146–Ge15"], "bonds_to_break": ["Si146–Cl148"]}, "outcome": "One saddle was found on the path.", "values": [{"quantity": "barrier", "definition": "The energy of the saddle less that of the surface before the step. The path itself starts 0.18 eV above the latter, and no barrier between those two was calculated.", "eV": {"r²SCAN+rVV10": 1.31, "HSE06-D3(BJ)": 1.33, "rev-vdW-DF2": 1.18, "RPBE": 1.29}, "agreement": "The slab's 3 methods with dispersion span 0.15 eV, or 11% of r²SCAN+rVV10's value.", "zero_point_term_to_add_eV": {"r²SCAN+rVV10": -0.02}}, {"quantity": "reverse barrier", "definition": "The energy of the saddle less that of the path's end.", "eV": {"r²SCAN+rVV10": 1.04, "HSE06-D3(BJ)": 1.0, "rev-vdW-DF2": 0.64, "RPBE": 0.72}, "agreement": "The slab's 3 methods with dispersion span 0.40 eV, or 38% of r²SCAN+rVV10's value.", "zero_point_term_to_add_eV": {"r²SCAN+rVV10": -0.03}}, {"quantity": "reaction energy", "definition": "The energy of the path's end less that of the surface before the step. It's negative where the step releases energy. The product is the minimum in which this path ends, relaxed again from a start with unpaired spins, and may not be the lowest.", "eV": {"r²SCAN+rVV10": 0.27, "HSE06-D3(BJ)": 0.33, "rev-vdW-DF2": 0.53, "RPBE": 0.56}, "agreement": "The slab's 3 methods with dispersion agree on the sign, and span 0.26 eV, or 96% of r²SCAN+rVV10's value. RPBE, without dispersion, has the same sign as r²SCAN+rVV10.", "zero_point_term_to_add_eV": {"r²SCAN+rVV10": 0.0}}, {"quantity": "reaction energy to the lowest product found", "definition": "The same equation's energy, to the lowest product of a separate search over sites and conformers, which a learned potential proposed and DFT relaxed. No path to that product was calculated. This case's series take this value. Its route or site, before it relaxed: the group's Cl moves to a surface Ge atom that is three or more bonds from its site, and its Si atom bonds to a surface Ge atom that is two bonds from its site. In it Ge15 is bonded to Si27, Si31, Si146 and Ge16; Ge16 is bonded to Cl149, Si28, Si32 and Ge15; Si146 is bonded to Cl148, Cl147, Ge11 and Ge15; Cl149 is bonded to Ge16.", "eV": {"r²SCAN+rVV10": 0.01, "HSE06-D3(BJ)": 0.01, "rev-vdW-DF2": 0.1, "RPBE": 0.16}, "agreement": "The slab's 3 methods with dispersion agree on the sign, and span 0.09 eV."}], "rate_constants": {"about": "log₁₀ of rates in s⁻¹ over one saddle at one site, by harmonic transition-state theory. Each takes its method's energies, and r²SCAN+rVV10's quantum vibrations of the atoms that the zero-point terms cover, with those under 50 cm⁻¹ raised to that. The spread is that of the methods with dispersion. It isn't the whole error, since tunnelling, other paths, anharmonic motion and the other atoms' entropy are left out. None is given where a barrier is too low for the theory, or from a molecule that the method binds by under 3kT. They haven't been checked against measurements, and aren't rates of growth or etching.", "tables": [{"of": "From the surface before the step over the saddle.", "rates": [{"celsius": 400, "log10_per_second": {"r²SCAN+rVV10": 3.5, "HSE06-D3(BJ)": 3.3, "rev-vdW-DF2": 4.5, "RPBE": 3.7}, "spread_in_decades": 1.2}, {"celsius": 600, "log10_per_second": {"r²SCAN+rVV10": 5.7, "HSE06-D3(BJ)": 5.6, "rev-vdW-DF2": 6.5, "RPBE": 5.9}, "spread_in_decades": 0.9}, {"celsius": 800, "log10_per_second": {"r²SCAN+rVV10": 7.1, "HSE06-D3(BJ)": 7.0, "rev-vdW-DF2": 7.8, "RPBE": 7.2}, "spread_in_decades": 0.8}, {"celsius": 1000, "log10_per_second": {"r²SCAN+rVV10": 8.1, "HSE06-D3(BJ)": 8.0, "rev-vdW-DF2": 8.6, "RPBE": 8.2}, "spread_in_decades": 0.6}]}, {"of": "Backwards from the path's end over the saddle.", "rates": [{"celsius": 400, "log10_per_second": {"r²SCAN+rVV10": 5.6, "HSE06-D3(BJ)": 5.9, "rev-vdW-DF2": 8.6, "RPBE": 8.0}, "spread_in_decades": 3.0}, {"celsius": 600, "log10_per_second": {"r²SCAN+rVV10": 7.4, "HSE06-D3(BJ)": 7.7, "rev-vdW-DF2": 9.7, "RPBE": 9.2}, "spread_in_decades": 2.3}, {"celsius": 800, "log10_per_second": {"r²SCAN+rVV10": 8.5, "HSE06-D3(BJ)": 8.7, "rev-vdW-DF2": 10.4, "RPBE": 10.0}, "spread_in_decades": 1.9}, {"celsius": 1000, "log10_per_second": {"r²SCAN+rVV10": 9.3, "HSE06-D3(BJ)": 9.5, "rev-vdW-DF2": 10.9, "RPBE": 10.6}, "spread_in_decades": 1.6}]}]}, "states": {"about": "All of these are r²SCAN+rVV10's, unless a key names another method. An atom's number is its place in the cell, and a bonded neighbour is any atom within about 1.3 times the sum of the covalent radii, which at a saddle can be a mere contact. Energies count from the surface before the step, with any arriving gas far away. An imaginary wavenumber is from DFT's curvature along a direction that the optimiser's model gave, so its size is a lower limit. Bader's charges are left out where their basins were doubtful, and on a slab with covalent bonds between like atoms, where their signs can mislead. Löwdin's are on another scale, and are too positive by the electrons that their orbitals miss, as their mean shows. Atoms' moments are Hirshfeld's. A slab's gap and edges are those of the whole thin slab at its k-points, surface states and underside included, so they aren't the material's own. Those points omit Γ, so they can overstate even the slab's gap, and serve only to compare states. The dipole is the whole cell's, and is positive where its positive end is on top.", "in_order": [{"state": "the surface before the step", "is": "a minimum", "energy_eV": 0.0, "lengths_Å": {"Cl148–Ge7": 4.24, "Si146–Ge15": 4.73, "Si146–Cl148": 2.04}, "bonded_neighbours_Å": {"Ge7": "Si19 2.37, Si23 2.37, Ge8 2.51", "Ge15": "Si31 2.37, Si27 2.37, Ge16 2.51", "Si146": "Cl148 2.04, Cl149 2.04, Cl147 2.06, Ge11 2.35", "Cl148": "Si146 2.04"}, "loewdin_charges_e": {"Ge7": 0.19, "Ge15": 0.19, "Si146": 0.95, "Cl148": -0.2, "mean of all atoms": 0.04}, "gap_eV": {"r²SCAN+rVV10": 0.93, "HSE06-D3(BJ)": 1.34}, "band_edges_from_the_vacuum_eV": {"r²SCAN+rVV10": {"highest_filled": -5.56, "lowest_empty": -4.63}, "HSE06-D3(BJ)": {"highest_filled": -5.74, "lowest_empty": -4.4}}, "dipole_e_Å": -0.35}, {"state": "the path's start", "is": "a minimum", "energy_eV": 0.18, "lengths_Å": {"Cl148–Ge7": 3.56, "Si146–Ge15": 4.56, "Si146–Cl148": 2.06}}, {"state": "the saddle", "is": "a saddle", "energy_eV": 1.31, "lengths_Å": {"Cl148–Ge7": 2.24, "Si146–Ge15": 3.79, "Si146–Cl148": 3.72}, "angles_deg": {"Si146–Cl148–Ge7": 102, "Cl148–Si146–Ge15": 155}, "imaginary_wavenumber_per_cm": 110, "bonded_neighbours_Å": {"Ge7": "Cl148 2.24, Si23 2.38, Si19 2.42, Ge8 2.57", "Ge15": "Si27 2.43, Si31 2.49, Ge16 2.50", "Si146": "Cl149 2.01, Cl147 2.03, Ge11 2.34", "Cl148": "Ge7 2.24"}, "loewdin_charges_e": {"Ge7": 0.24, "Ge15": -0.18, "Si146": 0.87, "Cl148": -0.3, "mean of all atoms": 0.04}, "gap_eV": {"r²SCAN+rVV10": 0.85, "HSE06-D3(BJ)": 1.21}, "dipole_e_Å": -0.15}, {"state": "the path's end", "is": "a minimum", "energy_eV": 0.27, "lengths_Å": {"Cl148–Ge7": 2.18, "Si146–Ge15": 2.46, "Si146–Cl148": 5.79}, "bonded_neighbours_Å": {"Ge7": "Cl148 2.18, Si23 2.39, Si19 2.40, Ge8 2.52", "Ge15": "Si27 2.38, Si31 2.45, Si146 2.46, Ge16 2.51", "Si146": "Cl149 2.05, Cl147 2.07, Ge11 2.44, Ge15 2.46", "Cl148": "Ge7 2.18"}, "loewdin_charges_e": {"Ge7": 0.28, "Ge15": -0.09, "Si146": 0.75, "Cl148": -0.26, "mean of all atoms": 0.04}, "moments_muB": {"cell": 0.0, "Ge8": 0.53, "Ge16": -0.52}, "gap_eV": {"r²SCAN+rVV10": 0.77, "HSE06-D3(BJ)": 1.1}, "dipole_e_Å": -0.49}]}, "structures": {"about": "Positions in Å of the reacting groups and the atoms that hold them, with the vacuum along +z. The slab is periodic in its plane, so two bonded atoms may be printed a cell apart. The minima and saddles are r²SCAN+rVV10's.", "the path's start": "Ge7 8.66 3.81 14.66; Ge8 11.05 3.88 15.44; Ge11 8.34 7.70 14.96; Ge15 8.06 11.55 15.40; Ge16 10.42 11.55 14.66; Si19 7.74 1.79 13.83; Si23 7.77 5.78 13.68; Si27 7.77 9.71 13.80; Si31 7.78 13.44 13.84; Si146 7.37 7.38 17.09; Cl147 5.36 7.84 17.02; Cl148 7.51 5.40 17.63; Cl149 8.19 8.50 18.57", "the saddle": "Ge7 8.49 3.86 15.01; Ge8 11.02 3.88 15.48; Ge11 8.41 7.69 14.79; Ge15 8.07 11.46 15.36; Ge16 10.46 11.55 14.67; Si19 7.76 1.85 13.87; Si23 7.77 5.68 13.66; Si27 7.77 9.71 13.69; Si31 7.76 13.44 13.89; Si146 7.48 8.05 16.91; Cl147 5.48 8.30 17.11; Cl148 7.39 4.33 16.90; Cl149 8.32 7.94 18.73", "the path's end": "Ge7 8.30 3.81 14.99; Ge8 10.81 3.85 15.06; Ge11 8.36 7.86 15.06; Ge15 8.28 11.37 15.03; Ge16 10.79 11.47 15.00; Si19 7.75 1.79 13.82; Si23 7.73 5.84 13.85; Si27 7.83 9.60 13.50; Si31 7.74 13.49 13.92; Si146 7.76 9.60 16.65; Cl147 5.73 9.47 17.05; Cl148 7.48 3.83 17.02; Cl149 8.74 9.65 18.45"}, "notes_on_the_results": {"doubts": ["A further relaxation, which began with an unpaired electron on each lone dangling bond, lowered the path's end by 0.07 eV in r²SCAN+rVV10, and the values use that form. The way to it wasn't calculated, and any other state with two such bonds may be too high by about as much."]}, "run_times": ["relaxations with the learned potential PET-MAD and D3(BJ) (149 atoms): 65 s on 8 vCPUs (AMD EPYC).", "r²SCAN+rVV10 relaxation in our DFT code, with the learned potential PET-MAD choosing the steps, 10 runs (149 to 151 atoms): 74 to 551 s each on 16 vCPUs (AMD EPYC, Intel Xeon).", "r²SCAN+rVV10 single point in our DFT code, with a search for lower electronic states, 14 runs (149 atoms): 101 to 1,025 s each on 16 vCPUs (AMD EPYC, AMD EPYC 9755, Intel Xeon).", "search for the step's paths with the learned potential PET-MAD and D3(BJ) (149 atoms): 2,820 s on 16 vCPUs (Intel Xeon).", "r²SCAN+rVV10 search for saddles and their ends in our DFT code, with the learned potential PET-MAD choosing the steps, 2 runs (149 atoms): 1,130 to 1,199 s each on 16 vCPUs (AMD EPYC, Intel Xeon).", "rev-vdW-DF2 single point in our DFT code, with a search for lower electronic states, 2 runs (149 atoms): 88 to 111 s each on 16 vCPUs (AMD EPYC).", "RPBE single point in our DFT code, with a search for lower electronic states, 2 runs (149 atoms): 72 to 81 s each on 16 vCPUs (AMD EPYC).", "HSE06-D3(BJ) single point in our DFT code, with a search for lower electronic states (149 atoms): 30 s on one H200.", "rev-vdW-DF2 single points on 2 structures in our DFT code, with a search for lower electronic states, 2 runs (149 atoms): 266 to 343 s each on 16 vCPUs (AMD EPYC).", "RPBE single points on 2 structures in our DFT code, with a search for lower electronic states, 2 runs (149 atoms): 196 to 756 s each on 16 vCPUs (AMD EPYC, Intel Xeon).", "HSE06-D3(BJ) single points on 2 structures in our DFT code, with a search for lower electronic states (149 atoms): 1,295 s on 16 vCPUs (AMD EPYC).", "r²SCAN+rVV10 force constants by finite differences in our DFT code, 5 runs (149 atoms): 1,659 to 5,185 s each on 16 vCPUs (AMD EPYC, Intel Xeon).", "HSE06-D3(BJ) single points on 2 structures in our DFT code, with a search for lower electronic states (149 atoms): 48 s on one H100.", "search for the lowest product with the learned potential PET-MAD and D3(BJ) (149 atoms): 439 s on 16 vCPUs (AMD EPYC).", "HSE06-D3(BJ) single point in our DFT code, with a search for lower electronic states (149 atoms): 600 s on 16 vCPUs (AMD EPYC)."]}